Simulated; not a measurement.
{"formula": "NbWMo", "space_group": "Fmm2", "property": "electric field gradients and quadrupole couplings", "method": {"name": "r²SCAN", "program": "dft", "known_error": "In our tests on 74 crystals, 83 quadrupole couplings of various elements lay typically 10% from the measured ones, and within 25% four times in five, though small ones can be far off."}, "notes": ["The gradients are for atoms at rest. Vzz is the tensor's principal value of largest size. A coupling is the size of eQVzz/h, for the isotope's tabulated quadrupole moment Q (Stone, IAEA, INDC(NDS)-0833, 2021).", "Spin–orbit coupling is left out, which can move the gradients at and beside W. In our tests it moved some heavy elements' by next to nothing, and Bi's in Bi₂Se₃ by over half.", "We haven't compared a gradient at W with measurement, so the known error doesn't cover it."], "caution": "Some of these results are doubtful; see the notes after them.", "values": {"sites": {"Nb": {"Vzz_1e21_V_per_m2": 3.96, "asymmetry": 0.41, "Vzz_axis": "along b", "isotope": "93Nb", "quadrupole_coupling_size_MHz": 30.6, "highest_NQR_line_MHz": 5.03}, "W": {"Vzz_1e21_V_per_m2": -5.34, "asymmetry": 0.54}, "Mo": {"Vzz_1e21_V_per_m2": 1.01, "asymmetry": 0.1, "isotope": "95Mo", "quadrupole_coupling_size_MHz": 0.538, "highest_NQR_line_MHz": 0.161}}}, "structure": {"cell": {"a": 3.196, "b": 4.539, "c": 13.573}, "sites": [["Nb", "4a", 0, 0, 0], ["W", "4a", 0, 0, 0.3298], ["Mo", "4a", 0, 0, 0.6693]], "relaxed_in": "r²SCAN", "starting_structure": "a calculated one from the Materials Project"}, "ground_state": {"method": "r²SCAN", "program": "dft", "energy_above_hull_meV_per_atom": 48, "magnetic_order": "none"}, "notes_on_the_results": {"notes": ["By Löwdin's projections, Nb's d orbitals hold 4.37 electrons, and dxy + dx²−y² − (dxz + dyz)/2 − dz² is −0.06, with z along the axis of Vzz. These counts move charge from anions to cations, so they compare only between sites with like neighbours, and to about 0.03 electron. A positive imbalance makes Vzz more positive, but uneven p orbitals, which aren't counted, often outweigh it.", "At W and Mo, a coarser mesh of k-points may change the gradient by up to a quarter, or by 0.04 × 10²¹ V/m² where it is small.", "The remaining notes are on the crystal's structure and ground state.", "Another structure of this formula, one from Alexandria in space group I4mm, lies 33 meV per atom below the crystal."]}, "run_times": {"this_property": ["r²SCAN single point with electric field gradients (3 atoms, 20,736 k-points): 29 s on 16 vCPUs (AMD EPYC).", "r²SCAN single point with electric field gradients (3 atoms, 7,776 k-points): 46 s on 4 vCPUs (AMD EPYC).", "r²SCAN single point (3 atoms, 4,608 k-points): 40 s on 4 vCPUs (AMD EPYC).", "Together these used 13 vCPU-minutes."]}}